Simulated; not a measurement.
{"formula": "EuPSe3", "space_group": "P2_1/c", "property": "electric field gradients and quadrupole couplings", "method": {"name": "r²SCAN+rVV10", "program": "dft", "known_error": "In our tests on 74 crystals, none a known magnet or with a U, 83 quadrupole couplings lay typically 10% from the measured ones, but small ones can be far off, and in four salts with nearly degenerate d orbitals Fe's Mössbauer splittings were mostly 1.6 to 3 times too large."}, "notes": ["The gradients are for atoms at rest. Vzz is the tensor's principal value of largest size. A coupling is the size of eQVzz/h, for the isotope's tabulated quadrupole moment Q (Stone, IAEA, INDC(NDS)-0833, 2021). A site's number counts its element's sites in the structure's order.", "Spin–orbit coupling is left out, which can move the gradients at and beside Eu. In our tests it moved some heavy elements' by next to nothing, and Bi's in Bi₂Se₃ by over half.", "We haven't compared a gradient at Eu with measurement, so the known error doesn't cover it.", "The gradients are those of the magnetic state, whose order, uneven filling of the orbitals or slight distortion can give a site a gradient or an asymmetry that the structure's symmetry forbids. Where it makes a site's atoms differ, the largest is given. An NQR line leaves out the hyperfine field of that order, which would split it.", "The remaining notes are on the crystal's structure and ground state.", "r²SCAN can make the volume of a compound of divalent Eu 5% too small.", "r²SCAN puts europium's filled 4f states too high, so the real gap may be much wider than r²SCAN's.", "r²SCAN+rVV10 can choose the wrong magnetic order, or give one to a crystal that really has none."], "caution": "The crystal's structure or ground state is in some doubt; see the notes after the results.", "structure": {"cell": {"a": 6.888, "b": 7.744, "c": 11.709, "beta": 124.41}, "sites": [["Eu", "4e", 0.2101, 0.1127, 0.2509], ["P", "4e", 0.1273, 0.6057, 0.0642], ["Se", "4e", 0.1036, 0.1928, 0.9438], ["Se", "4e", 0.2824, 0.6973, 0.9546], ["Se", "4e", 0.378, 0.0075, 0.7679]], "relaxed_in": "r²SCAN+rVV10", "starting_structure": "a measured one from the Crystallography Open Database"}, "values": {"sites": {"Eu": {"Vzz_1e21_V_per_m2": -4.07, "asymmetry": 0.7, "Vzz_axis": "at 51° to its shortest bond (to Se)", "isotope": "151Eu", "quadrupole_coupling_size_MHz": 88.9, "highest_NQR_line_MHz": 24.7}, "P": {"Vzz_1e21_V_per_m2": 0.49, "asymmetry": 0.77}, "Se1": {"Vzz_1e21_V_per_m2": 44.9, "asymmetry": 0.01}, "Se2": {"Vzz_1e21_V_per_m2": 45.4, "asymmetry": 0.14}, "Se3": {"Vzz_1e21_V_per_m2": 45.6, "asymmetry": 0.12}}}, "ground_state": {"method": "r²SCAN+rVV10", "program": "dft", "energy_above_hull_meV_per_atom": 0, "magnetic_order": "ferromagnetic", "kind_of_order_is_decided_in_this_method": false}, "notes_on_the_results": {"notes": ["The remaining notes are on the crystal's structure and ground state.", "The magnetic order is undecided, since the lowest states are too close to rank with confidence."]}, "run_times": {"this_property": ["r²SCAN+rVV10 single point with electric field gradients (20 atoms, 72 k-points, spin-polarised): 81 s on 16 vCPUs (AMD EPYC)."]}}